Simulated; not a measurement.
{"formula": "CaLaS2", "space_group": "P4/mmm", "property": "orbital make-up of the electronic states", "method": {"name": "r²SCAN, with Löwdin's projections of the states", "program": "our DFT code", "known_error": "In our tests on 61 crystals, our DFT code and VASP agreed within 0.05 eV on a centre and 1 point on a share nine times in ten, but another choice of orbitals often changes a share by 10 to 60% of itself, and typically moves a centre by 0.1 eV, or by 0.3 for an early metal's d and 0.7 for a metal's p."}, "notes": ["Our DFT code projects the states on free atoms' orbitals, made orthogonal by Löwdin's method, and our own script averages over energy, so counts and shares are approximate.", "A shell's centre is the mean energy of the middle 80% of its filled states, over all its element's atoms, and its marks are the means around their 10% and 90% points. Its count includes its share of the bonds, so a formally empty shell has one too.", "Energies are from the Fermi level, and states are counted down to −12 eV, or −17 for La 5d and S 3p. A shell may have gaps between its marks, so its centre is a mean and needn't be a level. Weight in a distant band can pull a mark far out, and the centre too.", "Densities of states are of both spins, and are converged to about 5%, except beside narrow peaks and in dips. Those at the Fermi level are averaged over about 0.1 eV, so beside a steep edge they take in its tail.", "The rest of the states lies in shells that aren't named, such as most elements' outer s, or in no orbital, as between the atoms. Most metals' empty p shells aren't projected on, so their neighbours' counts and shares take in part of that weight.", "The empty d shell of Ca is projected on for the shares, and not for the counts.", "The d shells of Ca and La are wide enough to take in part of the neighbours' states, so their weight in the filled states and at the Fermi level can be too high.", "The f shell of La is empty in the free atom, so its count is mixed in from other states, and its weight in the filled states and at the Fermi level depends much on the projection."], "values": {"filled_shells": {"La 5d": {"electrons_per_atom": 2.2, "centre_eV": null, "lower_mark_eV": null, "upper_mark_eV": -0.3}, "La 4f": {"electrons_per_atom": 0.2, "centre_eV": -3.15, "lower_mark_eV": -5.0, "upper_mark_eV": -0.2}, "S 3p": {"electrons_per_atom": 4.9, "centre_eV": -4.66, "lower_mark_eV": -5.6, "upper_mark_eV": -3.9}}, "states_at_the_fermi_level_per_eV_per_atom": 0.31, "mean_states_per_eV_per_atom_in_ranges_from_the_fermi_level": {"−1.5 to 0 eV": 0.17, "−0.3 to 0 eV": 0.29, "0 to 0.3 eV": 0.35, "0 to 1.5 eV": 0.76}, "shares_at_the_fermi_level_percent": {"La 5d": 56, "Ca 3d": 21, "La 4f": 11, "S 3p": 6, "the rest": 6}, "states_at_the_fermi_level_per_eV_per_atom_of_its_element": {"Ca 3d": 0.26, "La 5d": 0.69, "La 4f": 0.14, "S 3p": 0.035}}, "structure": {"cell": {"a": 4.103, "c": 5.821}, "sites": [["Ca", "1a", 0, 0, 0], ["La", "1d", 0.5, 0.5, 0.5], ["S", "1b", 0, 0, 0.5], ["S", "1c", 0.5, 0.5, 0]], "relaxed_in": "r²SCAN", "starting_structure": "a calculated one from the Open Quantum Materials Database"}, "ground_state": {"method": "r²SCAN", "program": "our DFT code", "energy_above_hull_meV_per_atom": 52, "magnetic_order": "none"}, "notes_on_the_results": {"notes": ["Part of La 5d lies far down, among the s bands, which pull its lower mark down to −11.1 eV, and can pull its centre too, which comes out at −3.98 eV, so neither is given as a value.", "Within 1.5 eV of the Fermi level the density of states, per eV and atom and averaged over about 0.1 eV, is highest (2.02) at the upper end of that range. Unaveraged, it is under 0.002, as in a gap or a very light band, from about −3.49 to −1.49 eV."]}, "run_times": {"this_property": ["Our DFT code, r²SCAN single point with density of states, 2 runs (4 atoms, 486 k-points, 2,816-point k-mesh for the density of states): 16 to 17 s each on 4 vCPUs (AMD EPYC).", "Of these, the runs added for the analysis of the shells (methods run: r²SCAN) used 64 vCPU-seconds.", "Of these, the runs added for the analysis of the Fermi level (methods run: r²SCAN) used 68 vCPU-seconds.", "A calculation may also rest on runs that weren't added for it."]}}